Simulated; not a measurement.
{"formula": "C15H11Br2CuN2O", "space_group": "P-1", "property": "effective masses", "method": {"name": "r²SCAN+rVV10 without spin–orbit coupling or phonons, as the bare bands' conductivity masses, averaged over each edge's carriers at 300 K", "program": "The DFT code and BoltzTraP2 26.3.1"}, "notes": ["A carrier's mass is the harmonic mean over directions.", "The distance to the next band is the least at one k-point, among the states within 0.1 eV of the edge.", "A density-of-states mass gives the effective density of states at 300 K, and can lie under the conductivity mass where a band isn't parabolic.", "Values are capped at 50 mₑ. A heavier mass is only rough, and the interpolation's noise can make it far too light.", "Coordinates of k are in the reciprocal axes of the conventional cell.", "The remaining notes are on the crystal's structure and ground state.", "r²SCAN binds monovalent Cu in oxides too weakly against divalent Cu and the metal, by about 0.1 eV for each Cu atom in our test against measurement. So it makes Cu₂O unstable against CuO and Cu, though the real one is stable. r²SCAN binds monovalent Cu in halides too weakly against divalent Cu and the metal, by 0.3 to 0.5 eV for each Cu atom in our tests against measurement. So it makes the real CuCl, CuBr and CuI unstable, and halides with less Cu too stable.", "r²SCAN+rVV10 puts Cu's and Ag's filled d levels too high, so such a compound's gap is typically 0.6 to 1.1 eV too narrow, and can close."], "caution": "Some of these results are doubtful; see the notes after them.", "structure": {"cell": {"a": 8.435, "b": 9.25, "c": 10.127, "alpha": 91.08, "beta": 96.65, "gamma": 114.52}, "sites": [["N", "2i", 0.1566, 0.4271, 0.0096], ["N", "2i", 0.2992, 0.6597, 0.7436], ["H", "2i", 0.012, 0.3123, 0.1609], ["H", "2i", 0.0784, 0.7726, 1.0063], ["H", "2i", 0.104, 0.2017, 0.0772], ["H", "2i", 0.1796, 0.8301, 0.3888], ["H", "2i", 0.28, 0.0877, 0.5206], ["H", "2i", 0.3265, 0.8091, 0.1976], ["H", "2i", 0.3289, 0.4366, 0.2651], ["H", "2i", 0.353, 0.1385, 0.028], ["H", "2i", 0.3699, 0.3563, 0.6564], ["H", "2i", 0.4281, 0.9505, 0.8675], ["H", "2i", 0.4699, 0.6728, 0.5416], ["Cu", "2i", 0.1035, 0.5422, 0.6097], ["C", "2i", 0.0416, 0.2841, 0.0642], ["C", "2i", 0.1312, 0.468, 0.8829], ["C", "2i", 0.2867, 0.9346, 0.3614], ["C", "2i", 0.2919, 0.6131, 0.8639], ["C", "2i", 0.321, 0.5336, 0.0738], ["C", "2i", 0.3432, 0.0798, 0.4351], ["C", "2i", 0.348, 0.2379, 0.8381], ["C", "2i", 0.369, 0.9234, 0.2525], ["C", "2i", 0.3972, 0.5277, 0.2006], ["C", "2i", 0.4082, 0.6527, 0.9889], ["C", "2i", 0.4232, 0.2316, 0.9661], ["C", "2i", 0.4345, 0.3554, 0.7551], ["C", "2i", 0.4406, 0.7968, 0.7115], ["C", "2i", 0.4815, 0.2136, 0.4007], ["C", "2i", 0.4955, 0.9429, 0.7846], ["O", "2i", 0.0025, 0.4009, 0.7981], ["Br", "2i", 0.0985, 0.3414, 0.4559], ["Br", "2i", 0.1226, 0.0768, 0.7718]], "relaxed_in": "r²SCAN+rVV10", "starting_structure": "a measured one from the Crystallography Open Database"}, "values": {"electron_mass_mₑ": 3.8, "electron_masses_by_direction_mₑ": {"at 12° from [101]": 2.1, "at 19° from [10−1]": 3.8, "at 20° from the normal to the ac plane": 20}, "electron_density_of_states_mass_mₑ": 3.8, "effective_density_of_conduction_states_at_300_K_per_cm3": 1.9e+20, "conduction_bottom_at": "zone-boundary point k = (0, 0.5, 0)", "distance_to_the_next_conduction_band_eV": 0.16, "hole_mass_mₑ": "over 50", "hole_masses_by_direction_mₑ": {"at 7° from a": "over 50", "at 10° from the normal to the ab plane": "over 50", "at 11° from the normal to the ac plane": "over 50"}, "hole_density_of_states_mass_mₑ": 17, "effective_density_of_valence_states_at_300_K_per_cm3": 1.8e+21, "valence_top_at": "zone-boundary point k = (0.5, 0, 0)", "distance_to_the_next_valence_band_eV": 0.54}, "ground_state": {"method": "r²SCAN+rVV10", "program": "dft", "energy_above_hull_meV_per_atom": 272, "magnetic_order": "none"}, "notes_on_the_results": {"notes": ["Holes, whose edge lies at the zone-boundary point k = (0.5, 0, 0): 84 mₑ at 7° from a, 300 at 10° from the normal to the ab plane and 480 at 11° from the normal to the ac plane, with a harmonic mean of 170. Their density-of-states mass, with all bands and valleys, is 17.3 mₑ. At the edge's own wavevector, the next band lies 0.57 eV lower. Among the states within 0.1 eV of the edge, that vertical distance falls to about 0.54 eV.", "HSE06 puts the valence top at zone-boundary point k = (0.5, 0, −0.5), so the holes' masses may differ from these.", "The gap of these bands, 0.52 eV, is well under HSE06's with spin–orbit coupling, 1.43, so their edges may be other states than the real ones, or have other shapes."], "on_the_method": {"known_error": "We have no test on crystals of molecules or on bands as narrow as its electrons' and holes', whose masses depend strongly on the functional, and whose real carriers often hop as small polarons."}}, "run_times": {"this_property": ["r²SCAN+rVV10 single point with band energies, 5 runs (64 atoms, 48 k-points): from 25 s (bands at 79 k-points) to 3.6 min (bands at 320 k-points) on 16 vCPUs, summing to 8.7 min.", "BoltzTraP2, band interpolation and Boltzmann transport (64 atoms, 3 bands, 375 irreducible k-points): 3 s on 4 vCPUs (AMD EPYC).", "Together these used 2.3 vCPU-hours."]}}